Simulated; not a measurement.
{"formula": "SnSO4", "space_group": "P-1", "property": "band gap under pressure", "method": {"name": "r²SCAN+rVV10, from cells of slightly less and more volume with the shape and atoms relaxed, at 0 K", "program": "dft", "known_error": "In our tests of r²SCAN on nine mostly stiff crystals without moments, the gap's dE/d ln V was on average 1.0 eV from the measured one and its dE/dP 7 meV per GPa, though a soft crystal's error per GPa can be many times that."}, "notes": ["Its molecules, chains or layers are only weakly bound to one another, so the modulus, and any slope per GPa, is rough.", "The slopes leave out spin–orbit coupling, which can change them.", "The remaining notes are on the crystal's structure and ground state.", "A crystal with this formula and space group has been made, but this one began from another, predicted structure, and needn't have the same arrangement of atoms.", "The gap in r²SCAN+rVV10 is typically 20 to 30% too narrow, by our tests."], "caution": "Some of these results are doubtful; see the notes after them.", "structure": {"cell": {"a": 4.742, "b": 5.231, "c": 6.97, "alpha": 89.58, "beta": 83.99, "gamma": 86.05}, "sites": [["Sn", "2i", 0.2412, 0.33, 0.2451], ["S", "2i", 0.2562, 0.1203, 0.7408], ["O", "2i", 0.2041, 0.303, 0.5832], ["O", "2i", 0.1168, 0.2315, 0.9213], ["O", "2i", 0.152, 0.8651, 0.6995], ["O", "2i", 0.4318, 0.9258, 0.2492]], "relaxed_in": "r²SCAN+rVV10", "starting_structure": "a calculated one from the Alexandria database"}, "values": {"gap_slope_with_pressure_meV_per_GPa": null, "gap_slope_with_log_volume_eV": null, "least_direct_gap_slope_with_log_volume_eV": 2.74, "hydrostatic_bulk_modulus_GPa": 25.2}, "ground_state": {"method": "r²SCAN+rVV10", "program": "dft", "energy_above_hull_meV_per_atom": 63, "band_gap_eV": 4.12, "band_gap_with_spin_orbit_eV": 4.09, "magnetic_order": "none"}, "notes_on_the_results": {"notes": ["With 2% less and more volume (steps of 0.02 in ln V), and the shape and atoms relaxed, the pressure changes by +0.53 and −0.48 GPa, which is a bulk modulus of 25.2 GPa. Each 1% of volume changes a by 0.40%, b by 0.28% and c by 0.26%, and the angles too.", "The r²SCAN+rVV10 gap changes by −32 meV when squeezed and by +44 meV when stretched. Those make no single slope. The squeezed side alone gives a dE/d ln V of 1.61 eV and the stretched side 2.19, and neither counts as a result.", "The least direct gap changes by −57 meV when squeezed and by +53 meV when stretched, so its dE/d ln V is 2.74 eV and its dE/dP is −108.8 meV per GPa.", "The remaining notes are on the crystal's structure and ground state.", "Another structure of this formula, a measured one (COD 2106908) in space group Pnma, lies 9 meV per atom below the crystal."]}, "run_times": {"this_property": ["r²SCAN+rVV10 relaxation in a fixed cell, 11 runs (12 atoms, 224 k-points): from 18 s (1 step) to 59 s (7 steps) on 16 vCPUs (Intel Xeon), summing to 6.0 min.", "r²SCAN+rVV10 single point with band energies, 3 runs (12 atoms, 60 k-points): from 6 s (bands at 108 k-points) to 9 s (bands at 90 k-points) on 16 vCPUs, summing to 22 s.", "Together these used 1.7 vCPU-hours."]}}